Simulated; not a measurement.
{"property": "energy of a planar fault", "host": "SiC", "host_structure": "zinc-blende", "fault": "antiphase boundary on (1 1 0)", "condition": "+3% of normal strain", "series": ["The antiphase boundary on (1 1 0) in zinc-blende SiC, by normal strain"], "definition": "The energy is the excess over the perfect crystal, for each unit of the fault's area. The two elements change places across the boundary, so that as built like atoms bond, as many of each. As it relaxed, its two sides moved 0.4 Å sideways from the ideal structure's. The strain lies along the normal, with the plane's lattice held, and the crystal free to shear. Every functional's energy is at r²SCAN's constant normal stress, and counts the work done against that, which is most of the strain's effect, so their agreement on it says little.", "method": "r²SCAN, with plane waves and PAW, in a periodic cell of 76 atoms with no vacuum, and two boundaries in its 60 Å. Its structure was searched for in the unstrained neutral crystal. The learned potential PET-MAD relaxed 4 shaken starts, and 4 in cells doubled in the plane. r²SCAN relaxed the ideal structure, the potential's lowest and a shake of the best, with the atoms and the cell's third vector free. No atom was added or removed. The best was then shaken and relaxed again with the normal strain, so a quite different form that this favours would be missed. The plane waves faded out smoothly about a cutoff of 390 eV, with Gaussian smearing of 0.01 eV, and energies are taken to zero width. It was relaxed on 9×6×1 k-points, and its energy is on 15×11×1. The DFT code's search for lower electronic states ran on each final structure, and included magnetic ones. HSE06, PBEsol and LDA repeated it as single points on r²SCAN's structures, at 390, 390 and 390 eV. The structures were scaled by 1.000 for PBEsol and 0.994 for LDA, which brings the pure host to that functional's own volume. HSE06 took the coarser mesh, and its energies add r²SCAN's change from that to the finer one. TASK gave band edges alone. There is no spin–orbit coupling, and no vibration or temperature. Neighbours are listed out to 2.30 Å, or to 1.22 times the nearest one's distance if that is more.", "known_errors": "Boundaries of this sort haven't been checked against measurements. Cells half as long again moved 14 faults' energies by 1.2 mJ/m² (0.5%) on average, and at most by 9 (2.5%). A search with about three times the starts changed none of 19 boundaries drawn at random. The effect of strain or of carriers hasn't been checked against measurements.", "fault_energy_mJ_per_m2": {"r2SCAN": 2121, "HSE06": 2048, "PBEsol": 1878, "LDA": 1942}, "agreement": "The methods agree on the sign. They span 243, or 12% of their mean size.", "band_edges": {"about": "These are one-electron levels of the repeated cell, with no exciton. Each shift is from the perfect crystal's edge, aligned by the atoms' potentials midway between faults, and a narrowing over the gap means that the bands overlap. r²SCAN looked for the edges at the crystal's valleys and along lines of the plane's zone, and the other functionals took its best k-points, which are in the cell's first two reciprocal vectors. A share is a level's within 4 Å of a fault's middle, where 21% of the atoms lie. A level that the fault binds weakly or repels depends on the faults' spacing. A shift away from the gap comes from the repetition, and a lone fault has none. Against 12 measured falls of an exciton's energy at stacking faults, HSE06's narrowing had a median error of 23% (0.03 eV). It was within 15% for six of seven faults in 4H-SiC and 78% too large for the (4,1) fault, and 31 to 52% too small in GaN, ZnO and GaAs. Other boundaries' levels weren't checked. Cells half as long again moved five narrowings by 0.02 eV (14%) on average, and more than doubled 3C-SiC's, which is polar.", "HSE06": {"perfect_gap_eV": 2.026, "narrowing_eV": 0.615, "last_filled_level": {"shift_eV": 0.654, "share_near_a_fault": 0.76, "k_in_the_plane": [0.0, 0.0]}, "first_empty_level": {"shift_eV": 0.039, "share_near_a_fault": 0.15, "k_in_the_plane": [0.0, 0.0]}}, "r2SCAN": {"perfect_gap_eV": 1.515, "narrowing_eV": 0.605, "last_filled_level": {"shift_eV": 0.641, "share_near_a_fault": 0.76, "k_in_the_plane": [0.0, 0.0]}, "first_empty_level": {"shift_eV": 0.036, "share_near_a_fault": 0.15, "k_in_the_plane": [0.0, 0.0]}}, "TASK": {"perfect_gap_eV": 1.778, "narrowing_eV": 0.715, "last_filled_level": {"shift_eV": 0.751, "share_near_a_fault": 0.78, "k_in_the_plane": [0.0, 0.0]}, "first_empty_level": {"shift_eV": 0.037, "share_near_a_fault": 0.15, "k_in_the_plane": [0.0, 0.0]}}, "agreement_on_the_narrowing": "The methods agree on the sign. They span 0.11, or 17% of their mean size."}, "at_the_fault_r2SCAN": {"energy_for_each_cell_of_the_plane_meV": 1776.9, "area_of_that_cell_ang2": 13.42, "on_the_coarser_mesh_mJ_per_m2": 2121, "expansion_along_the_normal_ang": 0.106, "nearest_inequivalent_atoms": [{"element": "Si", "height_ang": -4.03, "neighbours_ang": "2 C at 1.891, 1 C at 1.897, 1 C at 1.913"}, {"element": "C", "height_ang": -4.0, "neighbours_ang": "2 Si at 1.891, 2 Si at 1.933"}, {"element": "C", "height_ang": -2.47, "neighbours_ang": "2 Si at 1.890, 2 Si at 1.897"}, {"element": "Si", "height_ang": -2.4, "neighbours_ang": "2 C at 1.890, 1 C at 1.935, 1 C at 1.971"}, {"element": "Si", "height_ang": -0.9, "neighbours_ang": "3 C at 1.898"}, {"element": "C", "height_ang": -0.77, "neighbours_ang": "1 C at 1.674, 2 Si at 1.898, 1 Si at 1.971"}]}, "perfect_crystal_r2SCAN": {"space_group": "F-43m (216)", "unstrained_cell_to_which_the_indices_refer": {"a_ang": 4.356, "b_ang": 4.356, "c_ang": 4.356, "alpha": 90.0, "beta": 90.0, "gamma": 90.0}, "bulk_modulus_at_fixed_shape_and_sites_GPa": 227, "unstrained_gap_eV": 1.72, "stress_xx_yy_zz_GPa_tension_positive": [0.3, 3.7, 14.6], "atoms": [{"element": "Si", "neighbours_ang": "2 C at 1.892, 2 C at 1.919", "bader_charge_e": 2.86}, {"element": "C", "neighbours_ang": "2 Si at 1.892, 2 Si at 1.919", "bader_charge_e": -2.85}]}, "structure_r2SCAN": {"space_group": "Pmma (51)", "cell_ang": [[3.08, 0.0, 0.0], [0.0, 4.356, 0.0], [0.0, 0.0, 60.496]], "atoms_ang": ["Si 1.540 2.396 0.687", "C 0.000 3.495 0.688", "Si 0.000 0.218 2.274", "C 1.540 1.317 2.273", "Si 1.540 2.396 3.860", "C 0.000 3.495 3.861", "Si 0.000 0.218 5.448", "C 1.540 1.317 5.445", "Si 1.540 2.396 7.030", "C 0.000 3.495 7.037", "Si 0.000 0.220 8.627", "C 1.540 1.318 8.611", "Si 1.540 2.395 10.192", "C 0.000 3.492 10.225", "Si 0.000 0.222 11.826", "C 1.540 1.316 11.752", "Si 1.540 2.375 13.325", "C 0.000 3.475 13.459", "C 0.000 -0.206 14.991", "Si 1.540 0.894 15.124", "C 1.540 1.954 16.698", "Si 0.000 3.047 16.624", "C 0.000 -0.223 18.225", "Si 1.540 0.874 18.258", "C 1.540 1.951 19.839", "Si 0.000 3.049 19.823", "C 0.000 -0.225 21.412", "Si 1.540 0.874 21.420", "C 1.540 1.952 23.005", "Si 0.000 3.051 23.002", "C 0.000 -0.226 24.589", "Si 1.540 0.873 24.590", "C 1.540 1.952 26.176", "Si 0.000 3.051 26.176", "C 0.000 -0.226 27.762", "Si 1.540 0.873 27.762", "C 1.540 1.952 29.349", "Si 0.000 3.051 29.349", "C 0.000 -0.226 30.935", "Si 1.540 0.873 30.935", "C 1.540 1.952 32.521", "Si 0.000 3.051 32.522", "C 0.000 -0.226 34.109", "Si 1.540 0.873 34.107", "C 1.540 1.952 35.693", "Si 0.000 3.051 35.696", "C 0.000 -0.225 37.285", "Si 1.540 0.874 37.278", "C 1.540 1.951 38.859", "Si 0.000 3.049 38.875", "C 0.000 -0.223 40.473", "Si 1.540 0.874 40.439", "C 1.540 1.954 41.999", "Si 0.000 3.047 42.074", "C 0.000 -0.206 43.707", "Si 1.540 0.894 43.573", "Si 1.540 2.375 45.372", "C 0.000 3.475 45.239", "Si 0.000 0.222 46.872", "C 1.540 1.316 46.946", "Si 1.540 2.395 48.506", "C 0.000 3.492 48.473", "Si 0.000 0.220 50.071", "C 1.540 1.318 50.086", "Si 1.540 2.396 51.668", "C 0.000 3.495 51.660", "Si 0.000 0.218 53.249", "C 1.540 1.317 53.253", "Si 1.540 2.396 54.838", "C 0.000 3.495 54.837", "Si 0.000 0.218 56.424", "C 1.540 1.317 56.424", "Si 1.540 2.396 58.010", "C 0.000 3.495 58.010", "Si 0.000 0.218 59.597", "C 1.540 1.317 59.597"]}, "run_times": ["r²SCAN relaxation of the perfect crystal, in the DFT code (2 atoms): 8 s on 8 vCPUs (AMD EPYC).", "a search of a boundary's structures on the learned potential PET-MAD (76 atoms): 56 s on 16 vCPUs (AMD EPYC).", "r²SCAN relaxation of a fault, with single points of it and of the perfect crystal, in the DFT code (76 atoms): 662 s on 16 vCPUs (AMD EPYC).", "r²SCAN relaxation of a fault under its strain or carriers, with single points of it and of the perfect crystal, in the DFT code (76 atoms): 766 s on 16 vCPUs (Intel Xeon).", "HSE06 single points on r²SCAN's structures, in the DFT code (76 atoms): 653 s on 32 vCPUs (Intel Xeon).", "PBEsol search for the perfect crystal's volume, in the DFT code (2 atoms): 3 s on 8 vCPUs (AMD EPYC).", "PBEsol single points on r²SCAN's structures, in the DFT code, 2 runs (76 atoms): 45 to 163 s each on 16 vCPUs (Intel Xeon).", "LDA search for the perfect crystal's volume, in the DFT code (2 atoms): 4 s on 8 vCPUs (AMD EPYC).", "LDA single points on r²SCAN's structures, in the DFT code, 2 runs (76 atoms): 35 to 155 s each on 16 vCPUs (AMD EPYC, Intel Xeon).", "TASK single points on r²SCAN's structures, in the DFT code, 2 runs (76 atoms): 124 to 130 s each on 16 vCPUs (AMD EPYC, Intel Xeon)."]}